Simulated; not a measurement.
{"material": "amorphous La₂Si₂O₇ on SiGe", "family": "amorphous insulators on silicon, germanium and other cubic channels", "design": {"channel": "SiGe", "host": "Si", "guest": "La", "share": 0.5, "nitrogen": 0}, "what": "one periodic stack of amorphous La₂Si₂O₇ and SiGe(001), with two interfaces", "formula": "La22Ge44O93Si66", "method": "A stack is periodic, with two abrupt interfaces on SiGe(001), and has no native oxide, interlayer, hydrogen or fixed charge. The insulator has just enough extra anions to take the electrons of the faces' cut bonds. The channel is an unstrained, ordered cell of eight atoms, and not a random alloy. The insulator was melted and quenched between the faces by the learned potential PET-MAD, with every mass set to 25 u, under restraints that keep the channel whole, its back bonds free of anions, the anions apart and the film unpolarised. Then r²SCAN relaxed it for up to about eight steps at one k-point, with the channel's inner planes held, and lined up the two sides by the potentials at their atoms. The insulator's edges are medians over 6 cells of the glass alone, which PET-MAD quenched and r²SCAN relaxed. They are from PBE0 with 1/ε∞ of exact exchange, in one snapshot of PET-MAD's zero-point and 300 K vibrations. The channel's edges are HSE06's at r²SCAN's lattice, with the valence edge raised as spin–orbit coupling raises r²SCAN's. The code is our DFT code, but for the channel's lattice and spin–orbit shift and the glass's ε∞, which are VASP's.", "check_against_measurements": {"summary": "This method failed its check, against internal photoemission from one group on 12 channels and photoemission from seven groups on silicon. Between channels, a change in the insulator's conduction edge over the channel's valence edge was 0.68 eV off (root mean square), where 0.5 was allowed and predicting no change gives 0.70. A change of insulator was 0.69 eV off for electrons, against 0.64, and 0.87 for holes, against 0.92. Without silica, both were about twice as far off as predicting no change. Against internal photoemission, the conduction edges of insulators other than silica lay 0.5 eV too low on silicon, on average, and 0.5 eV too high on germanium. Barriers for holes were 0.7 eV too high on average, and Al₂O₃'s and HfO₂'s on silicon 0.9 to 2.3 eV too high. Nine of the alloy channels weren't compared, SiGe among them. The channel's gap, which the barrier for electrons subtracts, is unchecked, as are the density, the permittivity and the bonds.", "properties": {}}, "caveats": ["The potential feels no long-range field, and it sets where the ions near the interface end up, and so the interface's dipole. Melting eight pairs again in r²SCAN moved their mean barriers by up to 0.7 eV, and the standard errors leave that out.", "A stack has a gap if r²SCAN gives it over 0.3 eV at its one k-point. The others are averaged in, and the mean is unsound if they are the majority.", "By our own rule, a cell is partly crystallised if its cations' strongest Bragg peak is over half a perfect crystal's. Glassy ones have 0.15 to 0.4 of it, and some lie between.", "The hybrid's gaps of these glasses can miss those of real films by about 2 eV either way. Silica's is 9.9 eV against a measured 8.9 (Afanas'ev and Stesmans, 2000)."], "this_stack": {"electron_barrier_ev": 2.743, "hole_barrier_ev": 3.131, "r2scan_gap_at_one_k_point_ev": 1.157}, "mean_of_all_stacks": {"electron_barrier_ev": 2.935, "hole_barrier_ev": 2.938, "percent_with_a_gap": 80.0}, "partly_crystallised": false, "strongest_bragg_peak_of_the_cations": 0.24, "mean_atom_of_the_channel_faces": {"bonds_to_insulator_anions": 2.0, "bonds_to_insulator_cations": 0.0, "bonds_along_the_face": 0.0, "share_with_under_four_bonds": 0.0}, "largest_force_left_ev_angstrom": 0.381, "quench_ps": 13.8, "structure_from_learned_potential": {"lattice_angstrom": [[11.106, 0.0, 0.0], [0.0, 11.106, 0.0], [0.0, 0.0, 32.22]], "sites_fractional": [["Si", 0.9865, 0.9816, 0.4333], ["Ge", 0.2692, 0.2862, 0.4257], ["Si", 0.9904, 0.4823, 0.4282], ["Ge", 0.2775, 0.7697, 0.4285], ["Si", 0.4863, 0.9769, 0.4284], ["Ge", 0.7811, 0.2702, 0.4377], ["Si", 0.4856, 0.481, 0.4338], ["Ge", 0.7655, 0.7825, 0.4266], ["Si", 0.1239, 0.3841, 0.383], ["Ge", 0.3819, 0.1258, 0.3892], ["Si", 0.122, 0.8759, 0.3895], ["Ge", 0.3906, 0.6236, 0.3881], ["Si", 0.6256, 0.3708, 0.393], ["Ge", 0.886, 0.1282, 0.3909], ["Si", 0.6215, 0.883, 0.3834], ["Ge", 0.8807, 0.6256, 0.3887], ["Si", 0.0055, 0.2488, 0.3445], ["Ge", 0.2459, 0.0046, 0.3462], ["Si", 0.0046, 0.7504, 0.3454], ["Ge", 0.2527, 0.5095, 0.3438], ["Si", 0.5069, 0.2502, 0.3464], ["Ge", 0.7532, 0.01, 0.345], ["Si", 0.5066, 0.7491, 0.3435], ["Ge", 0.7437, 0.5008, 0.3471], ["Si", 0.1223, 0.125, 0.3016], ["Ge", 0.3778, 0.375, 0.3016], ["Si", 0.1223, 0.625, 0.3016], ["Ge", 0.3778, 0.875, 0.3016], ["Si", 0.6223, 0.125, 0.3016], ["Ge", 0.8778, 0.375, 0.3016], ["Si", 0.6223, 0.625, 0.3016], ["Ge", 0.8778, 0.875, 0.3016], ["Si", 0.0027, 0.0, 0.2585], ["Ge", 0.2472, 0.25, 0.2585], ["Si", 0.0027, 0.5, 0.2585], ["Ge", 0.2472, 0.75, 0.2585], ["Si", 0.5027, 0.0, 0.2585], ["Ge", 0.7472, 0.25, 0.2585], ["Si", 0.5027, 0.5, 0.2585], ["Ge", 0.7472, 0.75, 0.2585], ["Si", 0.1223, 0.375, 0.2154], ["Ge", 0.3778, 0.125, 0.2154], ["Si", 0.1223, 0.875, 0.2154], ["Ge", 0.3778, 0.625, 0.2154], ["Si", 0.6223, 0.375, 0.2154], ["Ge", 0.8778, 0.125, 0.2154], ["Si", 0.6223, 0.875, 0.2154], ["Ge", 0.8778, 0.625, 0.2154], ["Si", 0.0027, 0.25, 0.1723], ["Ge", 0.2472, 0.0, 0.1723], ["Si", 0.0027, 0.75, 0.1723], ["Ge", 0.2472, 0.5, 0.1723], ["Si", 0.5027, 0.25, 0.1723], ["Ge", 0.7472, 0.0, 0.1723], ["Si", 0.5027, 0.75, 0.1723], ["Ge", 0.7472, 0.5, 0.1723], ["Si", 0.1223, 0.125, 0.1293], ["Ge", 0.3778, 0.375, 0.1293], ["Si", 0.1223, 0.625, 0.1293], ["Ge", 0.3778, 0.875, 0.1293], ["Si", 0.6223, 0.125, 0.1293], ["Ge", 0.8778, 0.375, 0.1293], ["Si", 0.6223, 0.625, 0.1293], ["Ge", 0.8778, 0.875, 0.1293], ["Si", 0.0002, 0.9992, 0.0838], ["Ge", 0.2521, 0.2426, 0.0856], ["Si", 0.0089, 0.4918, 0.0859], ["Ge", 0.2506, 0.7483, 0.0858], ["Si", 0.5089, 0.9894, 0.0876], ["Ge", 0.7544, 0.2463, 0.0835], ["Si", 0.506, 0.4983, 0.086], ["Ge", 0.7542, 0.7473, 0.0855], ["Si", 0.125, 0.3618, 0.041], ["Ge", 0.3796, 0.1033, 0.046], ["Si", 0.1167, 0.8635, 0.0428], ["Ge", 0.3931, 0.633, 0.0429], ["Si", 0.6239, 0.3723, 0.0424], ["Ge", 0.8842, 0.1232, 0.0352], ["Si", 0.6267, 0.87, 0.0423], ["Ge", 0.8863, 0.6172, 0.0444], ["Si", 0.0405, 0.2207, 0.9919], ["Ge", 0.2393, 0.9887, 0.9996], ["Si", 0.0291, 0.7116, 0.0002], ["Ge", 0.2508, 0.5084, 0.0053], ["Si", 0.5128, 0.2217, 0.0078], ["Ge", 0.7203, 0.0154, 0.9958], ["Si", 0.5398, 0.7291, 0.9958], ["Ge", 0.7448, 0.5123, 0.0005], ["O", 0.8949, 0.6453, 0.8859], ["O", 0.8936, 0.7342, 0.5973], ["O", 0.6654, 0.2211, 0.7011], ["O", 0.3654, 0.0316, 0.8673], ["La", 0.1912, 0.1145, 0.9023], ["O", 0.4757, 0.7276, 0.6193], ["Si", 0.6203, 0.6469, 0.5029], ["O", 0.7592, 0.2778, 0.9094], ["O", 0.1062, 0.7342, 0.8933], ["O", 0.2564, 0.6919, 0.8104], ["La", 0.9227, 0.4103, 0.9018], ["O", 0.0664, 0.552, 0.4633], ["O", 0.6872, 0.388, 0.5613], ["O", 0.7317, 0.787, 0.6611], ["La", 0.4, 0.3592, 0.8353], ["Si", 0.5331, 0.785, 0.578], ["Si", 0.7552, 0.1234, 0.7231], ["O", 0.4756, 0.2922, 0.5281], ["Si", 0.9682, 0.761, 0.9081], ["O", 0.0836, 0.6377, 0.7387], ["O", 0.6878, 0.0747, 0.7644], ["O", 0.7354, 0.9601, 0.9452], ["La", 0.0482, 0.7117, 0.8191], ["O", 0.6385, 0.8446, 0.7541], ["O", 0.2734, 0.8707, 0.7305], ["La", 0.2969, 0.6038, 0.7468], ["O", 0.2631, 0.1219, 0.6706], ["La", 0.2928, 0.7113, 0.9263], ["O", 0.622, 0.3158, 0.8423], ["O", 0.3859, 0.8802, 0.445], ["O", 0.3034, 0.2983, 0.9023], ["O", 0.8089, 0.0078, 0.5557], ["La", 0.2817, 0.2459, 0.733], ["O", 0.8917, 0.3904, 0.4467], ["O", 0.2397, 0.7082, 0.4776], ["O", 0.3316, 0.4846, 0.9551], ["O", 0.556, 0.5516, 0.472], ["O", 0.0621, 0.3092, 0.676], ["O", 0.8109, 0.6031, 0.7204], ["O", 0.8314, 0.4785, 0.9576], ["O", 0.0711, 0.2015, 0.5376], ["La", 0.5589, 0.8961, 0.8903], ["Si", 0.1752, 0.9429, 0.7583], ["O", 0.4742, 0.6607, 0.7104], ["O", 0.8287, 0.6896, 0.8067], ["Si", 0.6247, 0.2638, 0.8926], ["O", 0.1735, 0.2543, 0.4689], ["O", 0.2595, 0.4343, 0.6935], ["O", 0.3621, 0.1718, 0.7984], ["O", 0.4848, 0.9682, 0.7974], ["La", 0.7002, 0.0248, 0.6211], ["O", 0.4822, 0.7857, 0.9544], ["La", 0.0163, 0.1061, 0.6711], ["O", 0.7916, 0.0119, 0.6928], ["O", 0.8837, 0.1894, 0.7314], ["O", 0.4719, 0.406, 0.5954], ["O", 0.5602, 0.0364, 0.4649], ["Si", 0.5582, 0.3168, 0.5689], ["Si", 0.6311, 0.9549, 0.7882], ["O", 0.6648, 0.7199, 0.8696], ["O", 0.1889, 0.5335, 0.534], ["O", 0.5232, 0.7008, 0.5356], ["O", 0.6831, 0.7959, 0.5833], ["Si", 0.1222, 0.3954, 0.8077], ["Si", 0.3908, 0.3588, 0.9357], ["La", 0.0589, 0.6005, 0.5893], ["La", 0.4552, 0.8578, 0.695], ["La", 0.2749, 0.3279, 0.5548], ["O", 0.7361, 0.5951, 0.5291], ["O", 0.4474, 0.2607, 0.6725], ["O", 0.8806, 0.8861, 0.451], ["La", 0.0022, 0.1478, 0.8002], ["O", 0.3741, 0.3952, 0.449], ["O", 0.1448, 0.2772, 0.8361], ["O", 0.5005, 0.9222, 0.5717], ["O", 0.962, 0.7611, 0.9587], ["O", 0.9036, 0.4676, 0.5709], ["La", 0.8202, 0.0588, 0.8878], ["O", 0.407, 0.7672, 0.8664], ["O", 0.0507, 0.5012, 0.8304], ["O", 0.4635, 0.5884, 0.8039], ["O", 0.0448, 0.881, 0.769], ["O", 0.7622, 0.4984, 0.8494], ["O", 0.0161, 0.2659, 0.9454], ["La", 0.8533, 0.8026, 0.7252], ["La", 0.4346, 0.5369, 0.6481], ["La", 0.9008, 0.4198, 0.723], ["O", 0.36, 0.176, 0.5978], ["O", 0.2551, 0.4276, 0.7874], ["O", 0.0415, 0.7112, 0.5248], ["Si", 0.0968, 0.6721, 0.6894], ["O", 0.6353, 0.6244, 0.9844], ["Si", 0.3664, 0.0369, 0.8176], ["O", 0.7001, 0.9524, 0.832], ["O", 0.6145, 0.1865, 0.5829], ["O", 0.0511, 0.0401, 0.4747], ["O", 0.7372, 0.4066, 0.7738], ["Si", 0.1452, 0.4217, 0.6626], ["O", 0.88, 0.1451, 0.6238], ["O", 0.2396, 0.9713, 0.8033], ["O", 0.7216, 0.5782, 0.6118], ["O", 0.2683, 0.0902, 0.5139], ["O", 0.692, 0.7543, 0.4773], ["O", 0.3386, 0.5472, 0.8714], ["O", 0.523, 0.3607, 0.9117], ["Si", 0.7772, 0.6499, 0.8522], ["O", 0.0471, 0.5381, 0.6671], ["Si", 0.7623, 0.72, 0.6188], ["O", 0.2588, 0.9314, 0.9488], ["Si", 0.3887, 0.1426, 0.6455], ["O", 0.0526, 0.3423, 0.7664], ["La", 0.4712, 0.0768, 0.5278], ["O", 0.0119, 0.7811, 0.676], ["O", 0.2348, 0.6737, 0.673], ["O", 0.1348, 0.0773, 0.7409], ["Si", 0.3737, 0.6509, 0.8382], ["Si", 0.7475, 0.3723, 0.8221], ["O", 0.4865, 0.0336, 0.6541], ["O", 0.9168, 0.8742, 0.8848], ["O", 0.0185, 0.0902, 0.8673], ["O", 0.5943, 0.1243, 0.89], ["La", 0.8578, 0.8355, 0.53], ["La", 0.8597, 0.2163, 0.5517], ["O", 0.1433, 0.6242, 0.9836], ["Si", 0.1401, 0.1386, 0.499], ["O", 0.7674, 0.2183, 0.4878], ["La", 0.6301, 0.5892, 0.7543], ["O", 0.4112, 0.2748, 0.976], ["O", 0.1904, 0.4303, 0.615], ["O", 0.4795, 0.3357, 0.7473], ["O", 0.1439, 0.1167, 0.9828], ["O", 0.6115, 0.1356, 0.9858], ["Si", 0.1371, 0.6268, 0.4994], ["O", 0.8576, 0.2824, 0.832], ["Si", 0.552, 0.3163, 0.7044], ["Si", 0.7651, 0.5078, 0.5694], ["O", 0.5952, 0.4469, 0.6883]]}, "structure_after_r2scan": {"lattice_angstrom": [[11.106, 0.0, 0.0], [0.0, 11.106, 0.0], [0.0, 0.0, 32.22]], "sites_fractional": [["Si", 0.9833, 0.9874, 0.4323], ["Ge", 0.2659, 0.2906, 0.4259], ["Si", 0.9859, 0.487, 0.4269], ["Ge", 0.2736, 0.7735, 0.428], ["Si", 0.4844, 0.9802, 0.4311], ["Ge", 0.7788, 0.2754, 0.437], ["Si", 0.4837, 0.483, 0.4323], ["Ge", 0.7619, 0.7866, 0.4252], ["Si", 0.1217, 0.3862, 0.3829], ["Ge", 0.3802, 0.1291, 0.391], ["Si", 0.12, 0.8782, 0.3895], ["Ge", 0.387, 0.6275, 0.3881], ["Si", 0.6236, 0.3713, 0.3925], ["Ge", 0.8827, 0.1332, 0.3904], ["Si", 0.6176, 0.8877, 0.384], ["Ge", 0.8759, 0.6297, 0.3881], ["Si", 0.0055, 0.25, 0.3439], ["Ge", 0.247, 0.0055, 0.3463], ["Si", 0.0039, 0.7517, 0.345], ["Ge", 0.2526, 0.5091, 0.3434], ["Si", 0.5055, 0.2498, 0.3462], ["Ge", 0.7528, 0.0097, 0.3446], ["Si", 0.5065, 0.7506, 0.3435], ["Ge", 0.7428, 0.5004, 0.3465], ["Si", 0.1223, 0.125, 0.3016], ["Ge", 0.3778, 0.375, 0.3016], ["Si", 0.1223, 0.625, 0.3016], ["Ge", 0.3778, 0.875, 0.3016], ["Si", 0.6223, 0.125, 0.3016], ["Ge", 0.8778, 0.375, 0.3016], ["Si", 0.6223, 0.625, 0.3016], ["Ge", 0.8778, 0.875, 0.3016], ["Si", 0.0027, 0.0, 0.2585], ["Ge", 0.2472, 0.25, 0.2585], ["Si", 0.0027, 0.5, 0.2585], ["Ge", 0.2472, 0.75, 0.2585], ["Si", 0.5027, 0.0, 0.2585], ["Ge", 0.7472, 0.25, 0.2585], ["Si", 0.5027, 0.5, 0.2585], ["Ge", 0.7472, 0.75, 0.2585], ["Si", 0.1223, 0.375, 0.2154], ["Ge", 0.3778, 0.125, 0.2154], ["Si", 0.1223, 0.875, 0.2154], ["Ge", 0.3778, 0.625, 0.2154], ["Si", 0.6223, 0.375, 0.2154], ["Ge", 0.8778, 0.125, 0.2154], ["Si", 0.6223, 0.875, 0.2154], ["Ge", 0.8778, 0.625, 0.2154], ["Si", 0.0027, 0.25, 0.1723], ["Ge", 0.2472, 0.0, 0.1723], ["Si", 0.0027, 0.75, 0.1723], ["Ge", 0.2472, 0.5, 0.1723], ["Si", 0.5027, 0.25, 0.1723], ["Ge", 0.7472, 0.0, 0.1723], ["Si", 0.5027, 0.75, 0.1723], ["Ge", 0.7472, 0.5, 0.1723], ["Si", 0.1223, 0.125, 0.1293], ["Ge", 0.3778, 0.375, 0.1293], ["Si", 0.1223, 0.625, 0.1293], ["Ge", 0.3778, 0.875, 0.1293], ["Si", 0.6223, 0.125, 0.1293], ["Ge", 0.8778, 0.375, 0.1293], ["Si", 0.6223, 0.625, 0.1293], ["Ge", 0.8778, 0.875, 0.1293], ["Si", 0.999, 0.0014, 0.0845], ["Ge", 0.2493, 0.2446, 0.086], ["Si", 0.0063, 0.4935, 0.0864], ["Ge", 0.251, 0.7492, 0.0868], ["Si", 0.5055, 0.9919, 0.0879], ["Ge", 0.7531, 0.2475, 0.084], ["Si", 0.505, 0.499, 0.0867], ["Ge", 0.7527, 0.7488, 0.0868], ["Si", 0.121, 0.3638, 0.0412], ["Ge", 0.376, 0.107, 0.0463], ["Si", 0.1192, 0.868, 0.0446], ["Ge", 0.3917, 0.6337, 0.044], ["Si", 0.6233, 0.3749, 0.0433], ["Ge", 0.8821, 0.1252, 0.0358], ["Si", 0.6247, 0.8705, 0.0439], ["Ge", 0.8825, 0.6194, 0.0457], ["Si", 0.0346, 0.2237, 0.9926], ["Ge", 0.2363, 0.9948, 0.9998], ["Si", 0.0273, 0.7175, 0.004], ["Ge", 0.2466, 0.5111, 0.0078], ["Si", 0.5117, 0.2247, 0.0093], ["Ge", 0.718, 0.0154, 0.9984], ["Si", 0.5373, 0.7308, 0.998], ["Ge", 0.7429, 0.5146, 0.0015], ["O", 0.8818, 0.6593, 0.8936], ["O", 0.8761, 0.7506, 0.5925], ["O", 0.6364, 0.194, 0.7035], ["O", 0.3579, 0.0477, 0.8666], ["La", 0.1824, 0.1215, 0.9018], ["O", 0.4646, 0.7184, 0.6167], ["Si", 0.6172, 0.6492, 0.5008], ["O", 0.7523, 0.2902, 0.9098], ["O", 0.1008, 0.7338, 0.8979], ["O", 0.2409, 0.7131, 0.8123], ["La", 0.9193, 0.4187, 0.9014], ["O", 0.0607, 0.5602, 0.4615], ["O", 0.6756, 0.3995, 0.5613], ["O", 0.7288, 0.8181, 0.6563], ["La", 0.3857, 0.3767, 0.8371], ["Si", 0.5107, 0.7815, 0.5743], ["Si", 0.7538, 0.1377, 0.7266], ["O", 0.4657, 0.2985, 0.5283], ["Si", 0.9659, 0.7702, 0.913], ["O", 0.0766, 0.6724, 0.7359], ["O", 0.7119, 0.0913, 0.7723], ["O", 0.7306, 0.965, 0.9471], ["La", 0.0323, 0.743, 0.8225], ["O", 0.6574, 0.8639, 0.7632], ["O", 0.2491, 0.8916, 0.7287], ["La", 0.2887, 0.6319, 0.7478], ["O", 0.2488, 0.1363, 0.6703], ["La", 0.2873, 0.7123, 0.9296], ["O", 0.6114, 0.3302, 0.8433], ["O", 0.3813, 0.8829, 0.4447], ["O", 0.2985, 0.3036, 0.9042], ["O", 0.8037, 0.0207, 0.5597], ["La", 0.2698, 0.2728, 0.7326], ["O", 0.8885, 0.3957, 0.4464], ["O", 0.2335, 0.7164, 0.4774], ["O", 0.3244, 0.4876, 0.9575], ["O", 0.558, 0.5508, 0.4701], ["O", 0.0623, 0.3396, 0.6791], ["O", 0.7963, 0.6351, 0.7234], ["O", 0.8341, 0.4825, 0.9598], ["O", 0.0602, 0.2121, 0.5368], ["La", 0.5412, 0.9155, 0.8948], ["Si", 0.1614, 0.9672, 0.7589], ["O", 0.4708, 0.6836, 0.7126], ["O", 0.816, 0.7048, 0.8148], ["Si", 0.6166, 0.2788, 0.8936], ["O", 0.1694, 0.262, 0.4693], ["O", 0.2607, 0.4662, 0.6915], ["O", 0.3436, 0.1933, 0.7996], ["O", 0.4873, 0.9991, 0.7979], ["La", 0.6987, 0.0439, 0.6264], ["O", 0.4754, 0.7918, 0.9581], ["La", 0.0148, 0.1367, 0.6715], ["O", 0.8046, 0.031, 0.6967], ["O", 0.8662, 0.2287, 0.7309], ["O", 0.4625, 0.415, 0.5954], ["O", 0.5517, 0.0307, 0.4708], ["Si", 0.5481, 0.3254, 0.5688], ["Si", 0.6352, 0.9779, 0.7938], ["O", 0.6504, 0.7362, 0.8757], ["O", 0.175, 0.5453, 0.5331], ["O", 0.5145, 0.6945, 0.5328], ["O", 0.6579, 0.8143, 0.5803], ["Si", 0.1093, 0.4249, 0.8075], ["Si", 0.3866, 0.3644, 0.9373], ["La", 0.0446, 0.615, 0.587], ["La", 0.3958, 0.8563, 0.678], ["La", 0.2665, 0.3464, 0.5538], ["O", 0.7324, 0.6028, 0.5282], ["O", 0.4361, 0.2719, 0.6714], ["O", 0.876, 0.8921, 0.449], ["La", 0.9863, 0.1794, 0.8004], ["O", 0.371, 0.4, 0.4485], ["O", 0.1249, 0.3128, 0.8393], ["O", 0.4429, 0.9042, 0.5676], ["O", 0.9614, 0.7746, 0.9635], ["O", 0.8905, 0.4776, 0.574], ["La", 0.8153, 0.0699, 0.8918], ["O", 0.393, 0.7809, 0.8698], ["O", 0.0377, 0.5345, 0.8282], ["O", 0.4481, 0.6091, 0.8065], ["O", 0.0295, 0.9097, 0.7708], ["O", 0.745, 0.5157, 0.8567], ["O", 0.0047, 0.2647, 0.9459], ["La", 0.8567, 0.8291, 0.7211], ["La", 0.4612, 0.5334, 0.653], ["La", 0.8808, 0.4517, 0.7246], ["O", 0.3436, 0.1897, 0.5971], ["O", 0.2449, 0.4503, 0.7875], ["O", 0.0284, 0.7235, 0.5217], ["Si", 0.0947, 0.7041, 0.6868], ["O", 0.6339, 0.6281, 0.9858], ["Si", 0.3608, 0.0568, 0.8168], ["O", 0.689, 0.9713, 0.8401], ["O", 0.6035, 0.1963, 0.5844], ["O", 0.0423, 0.0469, 0.4746], ["O", 0.7221, 0.4458, 0.778], ["Si", 0.143, 0.4499, 0.6619], ["O", 0.8708, 0.1675, 0.6253], ["O", 0.2371, 0.9855, 0.8023], ["O", 0.7061, 0.5981, 0.6107], ["O", 0.2552, 0.0918, 0.514], ["O", 0.6862, 0.7582, 0.4755], ["O", 0.3204, 0.5619, 0.8729], ["O", 0.516, 0.3783, 0.9126], ["Si", 0.7652, 0.6658, 0.8604], ["O", 0.049, 0.5699, 0.6649], ["Si", 0.7454, 0.7431, 0.6146], ["O", 0.2577, 0.9425, 0.9487], ["Si", 0.3741, 0.1563, 0.6445], ["O", 0.0398, 0.3701, 0.7667], ["La", 0.453, 0.0784, 0.5321], ["O", 0.0101, 0.8109, 0.671], ["O", 0.2338, 0.7117, 0.6713], ["O", 0.1233, 0.1039, 0.7427], ["Si", 0.3549, 0.6688, 0.8404], ["Si", 0.7335, 0.3988, 0.8249], ["O", 0.4678, 0.043, 0.65], ["O", 0.9269, 0.8868, 0.8884], ["O", 0.0071, 0.1101, 0.8659], ["O", 0.5817, 0.1406, 0.8945], ["La", 0.8462, 0.8548, 0.5277], ["La", 0.8505, 0.2288, 0.5521], ["O", 0.1389, 0.6284, 0.9872], ["Si", 0.1305, 0.1468, 0.4989], ["O", 0.7649, 0.2241, 0.4872], ["La", 0.6289, 0.6481, 0.7669], ["O", 0.4143, 0.2792, 0.9765], ["O", 0.1773, 0.4457, 0.6133], ["O", 0.4691, 0.34, 0.7458], ["O", 0.1409, 0.123, 0.984], ["O", 0.6113, 0.1369, 0.9891], ["Si", 0.1262, 0.6381, 0.4977], ["O", 0.8484, 0.313, 0.8327], ["Si", 0.5461, 0.3116, 0.7048], ["Si", 0.7533, 0.5198, 0.5698], ["O", 0.6147, 0.428, 0.6867]]}, "definitions": "The barrier for holes is the channel's valence edge less the insulator's, and that for electrons is the insulator's conduction edge less the channel's. By our own rule, the glass's valence edge passes over one filled level for every 20 anions, which in oxides usually puts it 0.2 to 0.7 eV under the highest, and with nitrogen can put it further. Its conduction edge passes over up to as many empty levels that are spread over fewer than ten atoms.", "run_times": ["r²SCAN and HSE06 on the channel's crystal in our DFT code (8 atoms): 40 s on 16 vCPUs (AMD EPYC).", "melt, quench and vibrations of the glass with PET-MAD, 6 runs (99 atoms): 2,179 to 2,580 s each on 4 vCPUs (AMD EPYC).", "r²SCAN relaxation of the glass in our DFT code, 6 runs (99 atoms): 121 to 336 s each on 16 vCPUs (AMD EPYC, Intel Xeon).", "levels of the glass in our DFT code, once with HSE06 and twice with dielectric-dependent PBE0, 6 runs (99 atoms): 197 to 767 s each on 16 vCPUs (AMD EPYC, Intel Xeon).", "melt and quench of the insulator on the channel with PET-MAD, 10 runs (225 atoms): 513 to 2,473 s each on 16 vCPUs (AMD EPYC, Intel Xeon).", "r²SCAN relaxation of the stack in our DFT code, 10 runs (225 atoms): 178 to 400 s each on 16 vCPUs (AMD EPYC, Intel Xeon)."]}